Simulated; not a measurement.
{"formula": "Cs2KScAt6", "space_group": "Fm-3m", "property": "refractive index and optical absorption", "method": {"name": "r²SCAN+rVV10 by independent particles, moved to HSE06's gap, without excitons, local fields, phonons or spin–orbit coupling", "program": "dft", "known_error": "In our tests on 54 crystals with direct gaps over 1.2 eV, it missed the refractive index measured below the gap by 3% on average, while Abbe numbers were about a quarter too high, and absorption near the edge was often only half the measured."}, "notes": ["If p, d or f levels of At form a band edge, spin–orbit coupling mixes them, which can brighten a weak or forbidden transition, though not one that parity forbids.", "The onsets rest on HSE06's gap, which is too narrow in such halides, and leave out excitons, which lower a real edge and so take back part of that error. In our tests on five, that gap lay from 1.5 eV under the measured edge of absorption to 0.3 above it.", "The remaining notes are on the crystal's structure and ground state.", "Nearly all the compounds of At from which the hull is built are copies of like elements' compounds, so a missing competing phase is likelier than usual.", "Spin–orbit coupling, left out unless a result names it, is strong in At. In our r²SCAN tests it raised four astatides' formation energies by 0.2 eV per At atom, lowered KAtF₄'s by as much, and narrowed the astatides' gaps by up to 0.9 eV.", "The gap in r²SCAN+rVV10 is typically 20 to 30% too narrow, by our tests.", "With spin–orbit coupling a gap in r²SCAN+rVV10 is usually too narrow, so it needn't be nearer the real one than the gap without."], "caution": "Some of these results are doubtful; see the notes after them.", "values": {"refractive_index_at_long_wavelengths": 1.99, "electronic_permittivity": 3.94, "refractive_index_at_589_nm": 2.09, "abbe_number": 11, "onset_of_direct_absorption_at_1_per_μm_eV": 3.29, "onset_above_band_gap_eV": 0.19, "onset_of_direct_absorption_at_10_per_μm_eV": 3.52, "direct_absorption_at_589_nm_per_μm": 0, "efficiency_of_an_ideal_solar_cell_0.5_μm_thick_by_direct_absorption_percent": 2.4}, "structure": {"cell": {"a": 12.578}, "sites": [["Cs", "8c", 0.25, 0.25, 0.25], ["K", "4a", 0, 0, 0], ["Sc", "4b", 0.5, 0.5, 0.5], ["At", "24e", 0.265, 0, 0]], "relaxed_in": "r²SCAN+rVV10", "starting_structure": "a guess, made by putting other elements into another crystal's structure, with its cell estimated from like compounds, by learned potentials and a fit to DFT's volumes"}, "ground_state": {"method": "r²SCAN+rVV10", "program": "dft", "energy_above_hull_meV_per_atom": 55, "magnetic_order": "none"}, "notes_on_the_results": {"notes": ["Every transition is moved up by 0.75 eV, which makes the least direct gap 3.11 eV, as in HSE06. That is also its band gap, to within 0.02 eV.", "The transition across r²SCAN+rVV10's least direct gap, at X, is forbidden or nearly so: its Kane energy 2|p|²/m is under 0.01 eV. The first transition at that point whose mean Kane energy is 1 eV or more lies 0.48 eV higher.", "Up to 10 eV, the mean ε₂, smoothed by 0.1 eV, has peaks of 4.3 at 3.7 eV, 3.4 at 4.7 eV, 6.8 at 6.5 eV and 4.2 at 8.6 eV.", "Sunlight (AM1.5G) offers 1.4 mA/cm² above the band gap of 3.10 eV, of which a film 500 nm thick on a mirror, with no reflection at its front, absorbs 0.9. With only the radiative loss of a perfect absorber with that gap, a film's efficiency would be 2.4%.", "Spin–orbit coupling, which is left out, narrows the least direct gap by 0.54 eV, and may move the onsets by as much. The Abbe number would be lower, with the edge so near to blue light. A solar cell's efficiency could be far from this one."]}, "run_times": {"this_property": ["HSE06 single point with band energies (10 atoms, 3×3×3 k-mesh, bands at 3 k-points): 70 s on 16 vCPUs (Intel Xeon).", "r²SCAN+rVV10 single point with independent-particle optics, 2 runs (10 atoms, 4×4×4 k-mesh): 52 s (1 k-point for the optics, 30 empty bands) and 7.3 min (86 empty bands, k·p interpolation between the k-points) on 4 vCPUs (Intel Xeon).", "Together these used 51 vCPU-minutes."]}}